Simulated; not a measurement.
{"formula": "NaMgSb", "space_group": "P4/nmm", "property": "quasiparticle band gap", "method": {"name": "G₀W₀ from r²SCAN, without phonons or spin–orbit coupling, but for the values that name the coupling", "program": "dft", "known_error": "In our tests on 16 semiconductors with heavy atoms, none an oxide, G₀W₀ from r²SCAN missed the measured band gap by 0.2 eV on average without spin–orbit coupling, and by 0.13 with it."}, "notes": ["For the gap with spin–orbit coupling, each band edge is moved as the coupling moves it in r²SCAN.", "The DFT code gives the quasiparticle levels, and our own scripts extrapolate them in plane waves and k-points and interpolate them onto a denser mesh of k-points.", "Coordinates of k are in the reciprocal axes of the conventional cell."], "structure": {"origin_choice": 2, "cell": {"a": 4.624, "c": 7.598}, "sites": [["Na", "2c", 0.25, 0.25, 0.3586], ["Mg", "2a", 0.75, 0.25, 0], ["Sb", "2c", 0.25, 0.25, 0.7736]], "relaxed_in": "r²SCAN+rVV10", "starting_structure": "a measured one from the Crystallography Open Database"}, "values": {"band_gap_eV": 2.08, "gap_type": "indirect", "valence_top_at": "Γ", "conduction_bottom_at": "near k = (0.44, 0.44, 0)", "least_direct_gap_eV": 2.2, "least_direct_gap_at": "Γ", "numerical_error_eV": 0.06, "quasiparticle_weight_at_valence_top": 0.77, "quasiparticle_weight_at_conduction_bottom": 0.78, "gap_between_the_same_states_in_r²SCAN_eV": 1.5, "gap_between_the_same_states_with_bare_exchange_eV": 5.9, "band_gap_with_spin_orbit_eV": 1.88, "least_direct_gap_with_spin_orbit_eV": 2.01}, "ground_state": {"method": "r²SCAN+rVV10", "program": "dft", "energy_above_hull_meV_per_atom": 0, "band_gap_eV": 1.46, "band_gap_with_spin_orbit_eV": 1.27, "magnetic_order": "none"}, "notes_on_the_results": {"notes": ["G₀W₀ starts from r²SCAN without rVV10, whose gap on this structure is 1.49 eV.", "On 128 k-points, with the screening and the empty bands cut off at 100 eV, G₀W₀'s gap is an unconverged 1.93 eV. Extrapolating the mesh, from 64 and 128 points, changes that by +0.01 eV. Extrapolating the basis, by runs with harder PAW files and cutoffs of up to 260 eV on a coarser mesh, and by a remainder that is fitted to higher cutoffs in small cells, changes it by +0.15 eV. An edge lies between the mesh's points, where the correction is interpolated. The numerical error is about ±0.06 eV, mostly from the basis."]}, "run_times": {"this_property": ["G₀W₀@r²SCAN quasiparticle energies with their ground state, 5 runs (6 atoms): from 4 s (4 k-points, 403 bands, 100 eV screening cutoff) to 40 s (4 k-points, 1,587 bands, 260 eV screening cutoff) on 4 vCPUs, summing to 99 s.", "G₀W₀@r²SCAN quasiparticle energies with their ground state (6 atoms, 128 k-points, 403 bands, 100 eV screening cutoff): 18 s on 16 vCPUs (AMD EPYC).", "r²SCAN+rVV10 single point with band energies, 2 runs (6 atoms, 75 k-points): 3 s (bands at 18 k-points) and 3 s (bands at 4 k-points) on 4 vCPUs (AMD EPYC).", "r²SCAN single point, 2 runs (6 atoms): 4 s (75 k-points) and 7 s (256 k-points) on 4 vCPUs (AMD EPYC).", "r²SCAN single point with band energies, 4 runs (6 atoms, 75 k-points): from 5 s (bands at 23 k-points) to 7 s (bands at 33 k-points) on 4 vCPUs (AMD EPYC), summing to 24 s.", "r²SCAN+SOC single point with band energies (6 atoms, 75 k-points, with a search for the band edges over many further k-points): 5 s on 16 vCPUs (AMD EPYC).", "r²SCAN single point with band energies (6 atoms, 75 k-points, bands at 4 k-points): 4 s on 4 vCPUs (Intel Xeon).", "Together these used 16 vCPU-minutes."]}}